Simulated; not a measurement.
{"formula": "C10H16Ag2Br4N4", "space_group": "P2_1/c", "property": "band gap", "method": {"name": "HSE06, without phonons or spin–orbit coupling, but for the values that name the coupling", "program": "dft"}, "structure": {"cell": {"a": 8.912, "b": 12.546, "c": 8.049, "beta": 103.83}, "sites": [["Ag", "4e", 0.0849, 0.1275, 0.0251], ["C", "4e", 0.0375, 0.5417, 0.954], ["C", "4e", 0.2202, 0.6578, 0.1572], ["C", "4e", 0.3208, 0.5101, 0.0805], ["C", "4e", 0.4346, 0.5639, 0.1913], ["C", "4e", 0.4502, 0.7334, 0.3598], ["N", "4e", 0.1885, 0.5705, 0.06], ["N", "4e", 0.3695, 0.6557, 0.2361], ["H", "4e", 0.0328, 0.1138, 0.5712], ["H", "4e", 0.054, 0.5107, 0.8328], ["H", "4e", 0.138, 0.7188, 0.1687], ["H", "4e", 0.3194, 0.0649, 0.5143], ["H", "4e", 0.4744, 0.698, 0.487], ["H", "4e", 0.3772, 0.6964, 0.8536], ["H", "4e", 0.4414, 0.2547, 0.1722], ["H", "4e", 0.4455, 0.0447, 0.2556], ["Br", "4e", 0.1836, 0.2334, 0.3217], ["Br", "4e", 0.2143, 0.5687, 0.5654]], "relaxed_in": "r²SCAN+rVV10", "starting_structure": "a measured one from the Crystallography Open Database"}, "values": {"band_gap_eV": 4.16, "gap_type": "direct", "valence_top_at": "Γ", "conduction_bottom_at": "Γ", "least_direct_gap_eV": 4.16, "band_gap_with_spin_orbit_eV": 4.13}, "ground_state": {"method": "r²SCAN+rVV10", "program": "dft", "energy_above_hull_meV_per_atom": 219, "band_gap_eV": 3.2, "magnetic_order": "none"}, "notes_on_the_results": {"notes": ["The gap with spin–orbit coupling is HSE06's, less the 0.03 eV that the coupling takes from the gap in r²SCAN on this structure."], "on_the_method": {"known_error": "In our tests on ten ionic halides to which it gave 4 to 6 eV, HSE06 was 1.1 to 2.6 eV narrower than the measured band gap."}}, "run_times": {"this_property": ["HSE06 single point with band energies (72 atoms, 8 k-points, bands at 6 k-points): 43 s on 32 vCPUs (AMD EPYC).", "r²SCAN single point, 2 runs (72 atoms): 11 s (12 k-points) and 26 s (48 k-points) on 16 vCPUs (AMD EPYC).", "r²SCAN single point with band energies, 3 runs (72 atoms, 12 k-points): from 17 s (bands at 8 k-points) to 39 s (bands at 55 k-points) on 16 vCPUs (AMD EPYC), summing to 77 s.", "r²SCAN+SOC single point with band energies (72 atoms, 12 k-points, with a search for the band edges over many further k-points): 44 s on 16 vCPUs (AMD EPYC).", "Together these used 65 vCPU-minutes.", "Of these, the runs added for a study of the band edges with spin–orbit coupling (methods run: r²SCAN, r²SCAN+SOC) used 42 vCPU-minutes.", "A calculation may also rest on runs that weren't added for it."]}}